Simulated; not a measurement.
{"formula": "LaF3", "space_group": "P-3c1", "property": "phonon spectrum", "method": {"name": "harmonic phonons by finite displacements in r²SCAN", "program": "The DFT code for the forces and phonopy 4.13 for the interpolation, with our own scripts for the force constants and sums", "known_error": "In our tests of r²SCAN on insulators without moments, the highest optical frequency at Γ, without any longitudinal shift, was typically 1.3% from the measured one (91 crystals) and the entropy at 298 K 1.2% (62), with nine in ten within about 6 and 4%, but one soft polar mode was 30% too low."}, "notes": ["The force constants are from frozen waves at 4 distinct wavevectors, on a superlattice that is at least 14 Å across.", "The LO–TO splitting is from Born charges and ε∞ found by perturbation theory with r²SCAN.", "The optical frequencies at Γ are without the shift of the longitudinal modes.", "The sums over the modes are given whether or not the crystal survives to each temperature, and leave out anharmonicity and thermal expansion.", "An instability between the calculated wavevectors could be missed, as could a weak one to a uniform strain.", "The Debye temperature is that of a Debye spectrum with the same mean frequency, and can lie far from the usual one, which rests on the sound waves.", "The dispersion's lines are in the reciprocal axes of the conventional cell, and run from Γ up to the wave that doubles the primitive cell. A point with * is interpolated, which is least sure for the lowest branches, and can make a real mode imaginary. At ζ = 0 the longitudinal modes have their shift for that direction.", "The remaining notes are on the crystal's structure and ground state.", "The gap of a halide in r²SCAN is typically 25 to 35% too narrow, by our tests."], "caution": "Some of these results are doubtful; see the notes after them.", "values": {"has_imaginary_modes": null, "highest_frequency_cm-1": 452, "optical_frequencies_at_gamma_cm-1": [20, 24, 75, 75, 89, 97, 97, 108, 108, 117, 126, 126, 133, 140, 140, 158, 158, 159, 159, 160, 167, 177, 187, 187, 188, 195, 195, 197, 198, 198, 201, 215, 215, 216, 219, 224, 234, 234, 259, 259, 264, 266, 284, 284, 289, 289, 289, 295, 301, 301, 304, 304, 304, 321, 322, 338, 338, 352, 352, 353, 353, 355, 355, 376, 422, 422, 432, 435, 435], "highest_longitudinal_frequency_at_gamma_cm-1": 452, "frequencies_at_zone_boundary_cm-1": {"A": [40, 40, 50, 50, 50, 50, 93, 93, 93, 93, 96, 96, 121, 121, 139, 139, 139, 139, 162, 162, 162, 162, 176, 176, 183, 183, 187, 187, 187, 187, 195, 195, 216, 216, 216, 216, 217, 217, 250, 250, 254, 254, 254, 254, 288, 288, 288, 288, 301, 301, 302, 302, 302, 302, 309, 309, 338, 338, 338, 338, 342, 342, 364, 364, 364, 364, 423, 423, 423, 423, 445, 445], "M": [50, 56, 57, 60, 69, 76, 80, 91, 98, 100, 102, 113, 116, 121, 125, 134, 136, 137, 140, 147, 152, 164, 170, 171, 175, 184, 185, 188, 193, 193, 197, 201, 201, 208, 211, 219, 224, 233, 236, 243, 254, 265, 267, 270, 273, 276, 278, 285, 287, 297, 302, 304, 306, 307, 308, 312, 321, 323, 336, 340, 342, 342, 349, 369, 373, 379, 412, 430, 434, 437, 441, 443], "L": [60, 60, 65, 65, 87, 87, 93, 93, 100, 100, 104, 104, 121, 121, 129, 129, 136, 136, 150, 150, 156, 156, 158, 158, 174, 174, 175, 175, 190, 190, 197, 197, 218, 218, 228, 228, 236, 236, 246, 246, 256, 256, 271, 271, 275, 275, 282, 282, 297, 297, 306, 306, 311, 311, 314, 314, 323, 323, 328, 328, 354, 354, 359, 359, 363, 363, 422, 422, 435, 435, 438, 438]}, "dispersion_cm-1": {"(ζ, 0, 0)": {"ζ = 0": [0, 0, 0, 20, 24, 75, 75, 89, 97, 104, 108, 108, 117, 126, 127, 133, 140, 140, 158, 158, 159, 160, 167, 177, 178, 187, 188, 188, 195, 195, 197, 198, 201, 215, 215, 216, 219, 221, 224, 234, 256, 259, 264, 266, 284, 284, 289, 289, 289, 295, 301, 301, 303, 304, 304, 307, 321, 322, 338, 351, 352, 352, 353, 355, 355, 376, 422, 422, 432, 435, 435, 451], "ζ = 1/4*": [31, 36, 38, 46, 68, 75, 79, 90, 93, 100, 105, 112, 119, 119, 124, 132, 135, 138, 151, 155, 160, 163, 166, 172, 177, 184, 185, 188, 188, 194, 198, 201, 202, 208, 216, 217, 221, 230, 231, 244, 256, 260, 260, 267, 280, 281, 284, 288, 290, 298, 299, 300, 306, 307, 309, 310, 316, 323, 333, 342, 343, 349, 353, 365, 368, 377, 418, 424, 434, 438, 439, 445], "ζ = 1/2": [50, 56, 57, 60, 69, 76, 80, 91, 98, 100, 102, 113, 116, 121, 125, 134, 136, 137, 140, 147, 152, 164, 170, 171, 175, 184, 185, 188, 193, 193, 197, 201, 201, 208, 211, 219, 224, 233, 236, 243, 254, 265, 267, 270, 273, 276, 278, 285, 287, 297, 302, 304, 306, 307, 308, 312, 321, 323, 336, 340, 342, 342, 349, 369, 373, 379, 412, 430, 434, 437, 441, 443]}, "(ζ, ζ, 0)": {"ζ = 0": [0, 0, 0, 20, 24, 75, 75, 89, 97, 104, 108, 108, 117, 126, 127, 133, 140, 140, 158, 158, 159, 160, 167, 177, 178, 187, 188, 188, 195, 195, 197, 198, 201, 215, 215, 216, 219, 221, 224, 234, 256, 259, 264, 266, 284, 284, 289, 289, 289, 295, 301, 301, 303, 304, 304, 307, 321, 322, 338, 351, 352, 352, 353, 355, 355, 376, 422, 422, 432, 435, 435, 451], "ζ = 1/3*": [34, 60, 61, 61, 69, 69, 84, 84, 87, 106, 106, 112, 116, 124, 130, 130, 133, 143, 143, 155, 155, 156, 171, 171, 181, 181, 188, 189, 189, 192, 194, 194, 200, 206, 210, 218, 218, 241, 241, 247, 262, 262, 267, 268, 269, 269, 278, 278, 296, 296, 298, 298, 304, 304, 313, 313, 319, 331, 331, 340, 345, 345, 358, 370, 375, 375, 422, 422, 423, 440, 440, 443], "ζ = 1/2": [50, 56, 57, 60, 69, 76, 80, 91, 98, 100, 102, 113, 116, 121, 125, 134, 136, 137, 140, 147, 152, 164, 170, 171, 175, 184, 185, 188, 193, 193, 197, 201, 201, 208, 211, 219, 224, 233, 236, 243, 254, 265, 267, 270, 273, 276, 278, 285, 287, 297, 302, 304, 306, 307, 308, 312, 321, 323, 336, 340, 342, 342, 349, 369, 373, 379, 412, 430, 434, 437, 441, 443]}, "(0, 0, ζ)": {"ζ = 0": [0, 0, 0, 20, 24, 75, 75, 89, 97, 97, 108, 108, 117, 126, 126, 133, 140, 140, 158, 158, 159, 159, 167, 171, 177, 187, 187, 195, 195, 197, 198, 198, 201, 215, 215, 216, 219, 224, 234, 234, 238, 259, 259, 266, 284, 284, 289, 289, 289, 289, 295, 301, 301, 304, 304, 321, 322, 338, 338, 352, 352, 353, 353, 355, 355, 376, 422, 422, 432, 435, 435, 452], "ζ = 1/4*": [26, 26, 31, 35, 66, 68, 68, 90, 97, 97, 100, 100, 114, 131, 131, 132, 139, 139, 155, 155, 168, 168, 171, 171, 181, 183, 183, 190, 190, 191, 194, 206, 206, 213, 216, 219, 220, 220, 239, 239, 242, 260, 260, 260, 284, 284, 290, 290, 295, 296, 298, 301, 301, 303, 303, 318, 325, 337, 337, 344, 344, 357, 357, 362, 362, 366, 421, 421, 431, 431, 436, 450], "ζ = 1/2": [40, 40, 50, 50, 50, 50, 93, 93, 93, 93, 96, 96, 121, 121, 139, 139, 139, 139, 162, 162, 162, 162, 176, 176, 183, 183, 187, 187, 187, 187, 195, 195, 216, 216, 216, 216, 217, 217, 250, 250, 254, 254, 254, 254, 288, 288, 288, 288, 301, 301, 302, 302, 302, 302, 309, 309, 338, 338, 338, 338, 342, 342, 364, 364, 364, 364, 423, 423, 423, 423, 445, 445]}}, "density_of_states": {"bin_width_cm-1": 25, "percent_of_modes": [0, 2, 5, 6, 6, 7, 8, 9, 7, 5, 6, 8, 9, 6, 6, 0, 2, 6, 0]}, "mean_frequency_cm-1": 231, "mean_frequency_by_element_cm-1": {"La": 140, "F": 261}, "debye_temperature_of_the_mean_frequency_K": 443, "widest_gap_cm-1": 33, "branch_groups": [{"branches": 66, "range_cm-1": [0, 379], "kinetic_energy_percent": {"F": 73, "La": 27}}, {"branches": 6, "range_cm-1": [412, 452], "kinetic_energy_percent": {"F": 94}}], "zero_point_energy_meV_per_atom": 43.0, "vibrational_free_energy_meV_per_atom": {"50 K": 43, "100 K": 40, "200 K": 26, "298 K": 3, "600 K": -111, "1000 K": -319}, "vibrational_entropy_J_per_K_mol_atoms": {"50 K": 2.3, "100 K": 7.8, "200 K": 18.8, "298 K": 27.1, "600 K": 43.5, "1000 K": 56.0}, "isochoric_heat_capacity_J_per_K_mol_atoms": {"50 K": 4.6, "100 K": 11.8, "200 K": 19.5, "298 K": 22.2, "600 K": 24.2, "1000 K": 24.7}, "isochoric_specific_heat_at_298_K_J_per_g_K": 0.452, "mean_on_site_force_constant_N_per_m": {"La": 206, "F": 88}, "rms_displacement_along_one_axis_at_298_K_Å": null, "rms_displacement_along_one_axis_at_0_K_Å": null, "rms_displacement_by_axis_at_298_K_Å": null}, "measured": ["The measured standard entropy is 26.75 J/(K·mol of atoms) (quoted by Pan and Zhu, arXiv:2405.03515, 2024).", "A measured entropy includes any share of the spins and of the conduction electrons, and what expansion adds, which a value at a fixed volume leaves out.", "Measured: Debye temperature 392 K (hexagonal).", "Measured: heat capacity 90.28 J/(mol K) (298.15 K, adiabatic calorimetry).", "Measured: heat capacity 90.4 J/(mol K).", "Measured: heat capacity 99.2 J/(mol K).", "Measured: standard entropy 107 J/(mol K) (298.15 K, calorimetric value).", "Measured: standard entropy 106.99 J/(mol K) (298 K).", "Measured: standard entropy 107 J/(mol K), or 26.75 J/(K·mol of atoms) (298.15 K, calorimetric value)."], "structure": {"cell": {"a": 7.184, "c": 7.35}, "sites": [["La", "6f", 0.3419, 0, 0.25], ["F", "2a", 0, 0, 0.25], ["F", "4d", "1/3", "2/3", 0.1828], ["F", "12g", 0.0562, 0.3678, 0.9187]], "relaxed_in": "r²SCAN", "starting_structure": "a measured one from the Crystallography Open Database"}, "ground_state": {"method": "r²SCAN", "program": "dft", "energy_above_hull_meV_per_atom": 0, "magnetic_order": "none"}, "notes_on_the_results": {"notes": ["The zone's boundary is listed only where a wave doubles the cell. The softest mode there has 88% of its kinetic energy on F and 12% on La. F moves furthest.", "A mode at Γ or on the zone's boundary is too soft, beside the calculation's noise, to be sure of its frequency or that it's real, so the displacements are unsettled and may be far off, and the sums at 50 to 200 K are less sure than the rest."]}, "run_times": {"this_property": ["r²SCAN single point (24 atoms, 48 k-points): 14 s on 4 vCPUs (AMD EPYC).", "r²SCAN single point, 58 runs: from 9 s (24 atoms, 48 k-points) to 39 s (48 atoms, 24 k-points) on 16 vCPUs (AMD EPYC), summing to 24 min.", "r²SCAN DFPT permittivity and Born charges with their ground state (24 atoms, 36 k-points, further k-points of its own for the field's response): 11 s on 16 vCPUs (AMD EPYC).", "phonopy, phonon spectrum and thermal properties from given force constants (24 atoms): 6 s on 4 vCPUs (AMD EPYC).", "phonopy, phonon density of states from given force constants (24 atoms): 4 s on 4 vCPUs (AMD EPYC).", "phonopy, phonon dispersion from given force constants (24 atoms): 2 s on 4 vCPUs (AMD EPYC).", "Together these used 6.5 vCPU-hours."]}}